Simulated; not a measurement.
{"fragment": "COOH", "formula": "CHO2", "face": "C49-TiSi₂(021)", "about": "Part of a network of reactions for the thermal atomic layer deposition of TiSi2 on itself. The slab was cut from the crystal at rev-vdW-DF2's lattice (a = 3.537, b = 13.585, c = 3.572 Å), and is 8.6 Å thick, with its lowest 56% of atoms held and Si outermost. In rev-vdW-DF2 it had the lowest surface energy, by only 0.1%, of 34 endings of 9 low-index faces that aren't polar, each in its smallest cell, at chemical potentials midway between those of the film's equilibria with its two neighbouring solids. In rev-vdW-DF2's tests of this slab with Cl, CO and an adatom, a finer k-mesh than the energies' moved an energy of adsorption by up to 0.010 eV (0.7%), a wider cell (where the site was the same) by 0.01 eV (0.8%), and more held layers by 0.04 eV (3.3%), where the percentages are of those energies' mean size. By rev-vdW-DF2's static energies this ending would take up more Si even at the film's Si-poor limit, so a lone fragment here binds to a face that would probably be partly covered. The solid TiSi2 of a cycle's reactions is the usual form, against which this one's static energy is -0.015 eV an atom in rev-vdW-DF2. The film is taken to be this form of the crystal, though it may grow in another, or be amorphous.", "method": "Plane-wave PAW DFT. rev-vdW-DF2 made the structures and vibrations, from starts that learned potentials proposed, and r²SCAN+rVV10, optB88-vdW and RPBE are single points on those structures. optB88-vdW is close kin to rev-vdW-DF2, so their agreement shows little, and RPBE has no dispersion, so it binds large fragments too weakly. A star marks what is adsorbed. Each fragment is alone in its cell on a clean face, where a film that grows is crowded and rough. Energies are electronic, with no zero-point energy unless they say so. The slab is Ti30Si60, with its lowest 50 atoms held, in a cell of 1.36 nm² by 25 Å, with a dipole correction. Its k-mesh is 2×2 shifted for structures and 3×3 for energies, which are extrapolated from a Gaussian smearing of 0.2 eV. Each energy had a search for lower electronic states. rev-vdW-DF2's also tested for a magnet, and the other methods have spin only where it found one. Free molecules and solids were relaxed in rev-vdW-DF2 too, in cells and meshes of their own, and each method has one cutoff for them and the slab. Atoms count as bonded within 1.22 times the sum of their covalent radii plus 0.1 Å, and hollows of different stacking aren't told apart. Wavenumbers are with the slab held still, so by the reduced mass the stretch of a bond to one of its atoms is too low, by up to about half where that atom is much the lighter.", "search": "The learned potential PET-MAD relaxed 112 starts, which were made by docking it at random sites. It then tried 64 changes to the lowest. Another learned potential relaxed 144 more starts. DFT relaxed 4 of the proposed structures.", "known_errors": ["Against 9 binding energies of H, O and small molecules on Ru, Rh and Ir, derived from measurements, the mean absolute error was 0.33 eV (29% of the mean size) in rev-vdW-DF2, 0.49 (43%) in r²SCAN+rVV10, 0.33 (29%) in optB88-vdW and 0.29 (25%) in RPBE. In rev-vdW-DF2, all of them were too strong. RPBE's error is mostly that of NH₃ and two alkanes, which it binds too weakly or not at all. In rev-vdW-DF2, 7 differences between them of over 0.2 eV (0.61 on average) were 25% off, and 100% had the right sign. So rev-vdW-DF2 missed our pass mark (0.2 eV and 25%, with differences under 50% off and 85% right in sign). Trends between faces are barely tested. No measured case had a halogen, a precursor or a large ligand, or was on Mo or a compound.", "A random 75 early fragments were searched again, about three times as hard and from another seed. In rev-vdW-DF2 that found a state over 0.1 eV lower (3% of a mean formation energy) in 6 of them, by at most 0.8 eV. The larger ones among them had had about 50 to 65 starts on PET-MAD, where later ones have 112."], "first_starts_that_became_something_else_on_PET-MAD": {"CO* + OH*": 15}, "formation_energy_eV": {"reaction": "2 H2O(g) + CH4(g) → COOH* + 3.5 H2(g)", "rev-vdW-DF2": 1.06, "r²SCAN+rVV10": 1.23, "optB88-vdW": 0.97, "RPBE": 1.87, "range": "0.90 eV, 70% of their mean size (0.26 eV without RPBE)", "signs": "agree"}, "in_rev-vdW-DF2": {"bonded": "O to 1 Ti; C to 1 Si", "bonds_to_the_slab_Å": {"O1–Ti(s)": [2.13], "C2–Si(s)": [1.9]}, "own_bonds_Å": {"O1–C2": 1.25, "C2–O3": 1.33, "O3–H4": 0.98}, "bader_charge_e": -0.82, "bader_charges_e": {"O1": -1.19, "C2": 0.86, "O3": -1.07, "H4": 0.57}, "work_function_eV": {"clean": 4.95, "with_it": 4.5}, "d_band_centre_of_the_bonded_atoms_when_clean_eV": 1.01, "largest_move_of_a_slab_atom_Å": 0.42, "poses_and_their_eV_above_it_on_the_structures_mesh": [["O to 1 Ti; C to 1 Si", 0.0], ["C to 1 Si; O to 1 Ti", 0.3], ["O to 1 Si; C to 1 Ti", 0.35], ["O to 1 Ti; C to 1 Si", 0.55]], "structure_Å": "O1 0.00 0.00 1.09; C2 -0.82 -0.94 1.19; O3 -1.20 -1.37 2.40; H4 -0.73 -0.83 3.07; Ti(s) 0.47 0.54 -0.92; Si(s) -1.48 -1.71 -0.42"}, "run_times": ["a search for a fragment's poses with the learned potential PET-MAD (94 atoms): 568 s on 16 vCPUs (AMD EPYC).", "relaxations with a learned potential, and not DFT (94 atoms): 18 s on one shared H100.", "rev-vdW-DF2 relaxation of a slab, 5 runs (90 to 94 atoms): 52 to 258 s each on 16 vCPUs (AMD EPYC, Intel Xeon).", "rev-vdW-DF2 single point on a slab, with a search for lower electronic states, 3 runs (90 to 94 atoms): 31 to 581 s each on 16 vCPUs (AMD EPYC, Intel Xeon).", "r²SCAN+rVV10 single point on a slab, with a search for lower electronic states, 2 runs (90 to 94 atoms): 119 to 443 s each on 16 vCPUs (AMD EPYC, Intel Xeon).", "optB88-vdW single point on a slab, with a search for lower electronic states, 2 runs (90 to 94 atoms): 33 to 68 s each on 16 vCPUs (AMD EPYC).", "RPBE single point on a slab, with a search for lower electronic states, 2 runs (90 to 94 atoms): 44 to 60 s each on 16 vCPUs (AMD EPYC, Intel Xeon).", "rev-vdW-DF2 force constants of an adsorbate by finite differences in the DFT code (94 atoms): 583 s on 16 vCPUs (Intel Xeon)."]}